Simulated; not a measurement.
{"formula": "NiRhPtAl", "space_group": "I-4m2", "property": "magnetocrystalline anisotropy and orbital moments", "method": {"name": "r²SCAN with spin–orbit coupling, in the projected form, by second variation, summed by tetrahedra", "program": "dft", "known_error": "On 20 ferromagnetic metals in our tests, given their measured structures and orders, it had the measured easy direction for 16 and the anisotropy constant within a factor of two for 10, but another order can reverse its sign. r²SCAN has no unique form for spins that can tilt. On 60 random magnets with small cells, in the DFT code but with smearing, older PAW data and coarser k-meshes, the spin–orbit part in its multicollinear form, which we trust less, differed from the projected form's by a median of 21%, and had the other sign for 6. In the projected form, second variation came within 10% of self-consistent runs for 56 of the 58 of those that had both."}, "notes": ["The anisotropy field is 2K/M, the magnetic hardness is √(K/μ₀M²), and the bound on the energy product is for a coercivity as large as that field.", "The remaining notes are on the crystal's structure and ground state.", "r²SCAN can give a metal moments that are too large, or that the real one lacks, and can choose the wrong order."], "caution": "Some of these results are doubtful; see the notes after them.", "structure": {"cell": {"a": 3.965, "c": 6.749}, "sites": [["Ni", "2a", 0, 0, 0], ["Rh", "2c", 0, 0.5, 0.25], ["Pt", "2d", 0, 0.5, 0.75], ["Al", "2b", 0, 0, 0.5]], "relaxed_in": "r²SCAN", "starting_structure": "a calculated one from the Alexandria database"}, "values": {"anisotropy_constant_MJ_per_m3": 0.36, "anisotropy_energy_meV_per_magnetic_atom": 0.12, "easy_axis": "c", "direction_is_clear_of_the_k_point_error": true, "anisotropy_field_T": 2.9, "magnetic_hardness_parameter": 2.13, "bound_on_the_energy_product_kJ_per_m3": 20, "spin_magnetisation_T": 0.32, "orbital_moments_μB": {"spins along c": {"Ni": 0.079, "Rh": 0.012, "Pt": 0.057, "Al": -0.003}, "spins along a": {"Ni": 0.044, "Rh": 0.03, "Pt": 0.042, "Al": -0.002}}}, "ground_state": {"method": "r²SCAN", "program": "dft", "energy_above_hull_meV_per_atom": 27, "magnetic_order": "ferromagnetic"}, "notes_on_the_results": {"notes": ["Spin–orbit coupling is added to the collinear state by second variation. In r²SCAN the spin moments within atomic spheres are Ni 0.99, Rh 0.39, Pt 0.16 μB. The magnetic atoms are taken to be those of Ni.", "The easy axis is c. Spins at right angles to it, along a, cost 0.120 meV per magnetic atom more, so K = 0.362 MJ/m³, to within about 0.084 from the k-points and how they are summed.", "In meV per magnetic atom, the energy along a less that along c is made of +0.141 from spin–orbit coupling in second variation with smearing, −0.022 from removing the smearing and +0.001 from the dipolar fields between the atoms (without a sample's shape). Half the change in each element's spin–orbit energy is Ni +1.076, Rh −0.695, Pt −0.191, Al −0.004. That splits what two elements cause together equally between them, and would add up to the first part if second order were exact.", "Orbital moments are means over a site's atoms, projected on orthogonalised (Löwdin) atomic orbitals, in second variation, and positive where parallel to the atom's spin.", "The elements' parts nearly cancel, so second variation may be far off a self-consistent result.", "The dipolar part is summed over the spin density of the run without spin–orbit coupling. It leaves out each atom's field on itself, taking an atom to be all the points that lie nearest to it.", "In its projected form, r²SCAN sees the spin density only along the direction that is being tested, so a tilt of the spins away from that direction has no exchange field.", "The finest k-mesh has 6,561 points. The directions' energies are summed on it by tetrahedra, which have no smearing but converge more slowly with the k-mesh. The density, the spin and orbital moments and the elements' shares have a Gaussian smearing of 0.1 eV. The PAW data and the cutoff, of 627 eV, are the defaults of the DFT code.", "The anisotropy is for 0 K, and includes the dipolar energy. We haven't tested the orbital moments against measurements. The anisotropy belongs to the distorted crystal, and can be quite different in space group F-43m, with which the relaxation began.", "The remaining notes are on the crystal's structure and ground state.", "The crystal's relaxation began in space group F-43m with 4 atoms in the primitive cell, and didn't keep that symmetry."]}, "run_times": {"this_property": ["r²SCAN single point (16 atoms, 243 k-points, spin-polarised): 39 s on 8 vCPUs (Intel Xeon).", "NumPy and SciPy, dipolar sum over the spin density: 4 s on 8 vCPUs (Intel Xeon).", "r²SCAN single point with force-theorem magnetic anisotropy, continued from the converged state, 2 runs (16 atoms, 243 k-points, spin-polarised): 7.8 min (1,944-point k-mesh for the non-self-consistent bands) and 17 min (6,561-point k-mesh for the non-self-consistent bands) on 8 vCPUs (Intel Xeon).", "Together these used 3.4 vCPU-hours."]}}